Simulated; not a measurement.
{"formula": "Sc2Ni3Ge4", "space_group": "Cmce", "property": "optical response and colour of a metal", "method": {"name": "r²SCAN", "program": "dft", "known_error": "In our tests on 21 metals, its reflectance near 633 nm missed the measured one by 4 percentage points in the median, but by 19 to 28 in copper, TiN and AuAl₂, and in an earlier test by 38 in VN."}, "notes": ["The spectrum is that of independent particles, without local fields or spin–orbit coupling. The free electrons' damping isn't calculated, but taken as 0.1 eV. The transitions between bands are smeared by 0.1 eV, and their lifetimes, which would smooth peaks and dips, are left out.", "A reflectance is a flat surface's at normal incidence, and the colour is that of its mirror reflection in daylight. They and ε are means over polarisations. The film is free-standing and has that mean ε, and the sunlight is AM1.5G. The sphere is far smaller than the wavelength, and a value for a range is a mean over photon energy.", "The lowest plasmon is taken as the first energy at which ε₁ rises through zero with an ε₂ under 2, or under 5 if that zero is sharp. The strongest peak of energy loss can lie far higher. Over 8 eV ε₁ often grazes zero, so the plasmon can be many eV wide, and another zero could have counted. Its energy hasn't been tested against measurement."], "values": {"unscreened_plasma_energy_of_free_electrons_eV": 3.34, "least_unscreened_plasma_energy_over_polarisations_eV": 3.11, "polarisation_of_plasmon_and_onset": "along c", "lowest_plasmon_eV": 17.55, "interband_onset_eV": null, "reflectance_percent": {"450 nm": 48, "550 nm": 48, "633 nm": 54, "650 nm": 55}, "permittivity_at_633_nm": {"ε1": -1.2, "ε2": 19}, "interband_ε2": {"0.5 eV": 71, "0.75 eV": 43, "1 eV": 35, "1.25 eV": 32, "1.5 eV": 25, "2 eV": 18, "3 eV": 15, "5 eV": 11}, "plasmonic_quality_−ε1/ε2_at_633_nm": 0.07, "colour_CIELAB": {"L*": 76, "a*": 4, "b*": 2, "C*": 4}, "sunlight_absorbed_by_an_opaque_piece_percent": 43, "daylight_through_a_10_nm_film_percent": 27, "width_of_hyperbolic_range_eV": 0.0, "absorption_of_a_small_sphere_in_water_um2_per_um3": {"400 to 700 nm": 15, "700 to 1350 nm": 5.1}, "mean_interband_ε2_from_800_to_2500_nm": 38}, "structure": {"cell": {"a": 5.4, "b": 13.941, "c": 7.017}, "sites": [["Sc", "8f", 0, 0.1093, 0.4063], ["Ni", "4a", 0, 0, 0], ["Ni", "8e", 0.25, 0.2723, 0.25], ["Ge", "8e", 0.25, 0.4422, 0.25], ["Ge", "8f", 0, 0.182, 0.0289]], "relaxed_in": "r²SCAN", "starting_structure": "a calculated one from the Alexandria database"}, "ground_state": {"method": "r²SCAN", "program": "dft", "energy_above_hull_meV_per_atom": 40, "magnetic_order": "none"}, "notes_on_the_results": {"notes": ["The free electrons' plasma energy is 3.34 eV (3.4 along a, 3.1 along b and 3.5 along c). The plasmon is given for light polarised along c, where the crystal conducts best. That polarisation's ε₁ first rises through zero at 2.30 eV, but with an ε₂ of 15 that is too damped to count as a plasmon. The lowest zero that is sharp, or has little loss, is the plasmon at 17.55 eV.", "For light polarised along c, the ε₂ of the transitions between bands is already over 1 at 0.3 eV, the lowest energy that is looked at, so no onset is given. A clear window, in which it stays under 1 just above the plasmon, is looked for only where the plasmon lies under 5 eV.", "The absorption of a small sphere of it in water has no strong, clear peak between 0.5 and 5 eV, but rises to 46 μm² per μm³ by 5 eV. The sphere's plasmon needs ε₁ near −3.5 and a small ε₂.", "From 3.79 eV to 5.06 eV, ε₁ is negative for one polarisation and positive for another, and that is the widest of several such stretches. But to count as hyperbolic it has to be larger in size than ε₂ in both, and no such range is 0.05 eV wide. Within that stretch it comes nearest at 4.45 eV, where ε is −1.3 + 12i along a, 1.4 + 12i along b and −1.0 + 12i along c."]}, "run_times": {"this_property": ["r²SCAN single point with independent-particle optics (18 atoms, 240 k-points, 120-point k-mesh for the optics, 265 bands, k·p interpolation between the k-points): 92 s on 16 vCPUs (Intel Xeon)."]}}